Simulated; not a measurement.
{"subject": "Segregation of Cu in place of Si to the (103)[010] symmetric tilt boundary of MoSi2 (C11b)", "series": ["Guests in place of Si at the (103)[010] symmetric tilt boundary of MoSi2 (C11b), in which the guest changes", "Cu in place of Si at the grain boundaries of MoSi2 (C11b), in which the boundary changes"], "method": "Plane-wave PAW r²SCAN, at a cutoff of 450 eV, with no spin–orbit coupling, zero-point energy or entropy. The periodic cell has 180 sites and one guest for every 0.99 nm² of the boundary, 10.1 Å from its images. Its size is fixed, and its second boundary, whose atoms are held, is 12.1 Å away. The learned potential PET-MAD proposed forms at the boundary from 36 starts. r²SCAN relaxed 4 of those forms, mostly the likeliest to be lowest. The perfect crystal, in a cell of 81 sites, was searched likewise. Throughout, the perfect crystal included, the guest replaces one Si atom. It may prefer another sort of site, which isn't compared here. A guest beside a vacancy wasn't tried, and a large one may lie lower there. Relaxations ran to 0.015 eV/Å, looser than the program's default, on 4 k-points with a Gaussian smearing of 0.25 eV. Each energy is a single point on 24 k-points, at a smearing of 0.15 eV, with a search for lower electronic states, extrapolated to no smearing. In those the program solves a few k-points and interpolates to the rest, which isn't its default, and the search's trials take a coarser mesh. The other cells' meshes are about as dense. The other methods are such single points on r²SCAN's lowest structures, scaled to their own volume of MoSi2: PBEsol (360 eV, lengths × 0.9978) and RPBE (360 eV, lengths × 1.0101). Neighbours are an element's atoms up to 1.25 times as far as its nearest. A segregation energy is a form's energy less that of the guest's lowest form in the perfect crystal, so a negative one means that the boundary binds it. The perfect crystal's lowest form was also relaxed in r²SCAN in a cell of 432 sites. That changes its lowest energy by -0.34 eV in r²SCAN, -0.26 eV in PBEsol and -0.27 eV in RPBE, and the segregation energies count from there. Whether the guest would dissolve or precipitate isn't tested.", "known_errors": "In our tests on 6 cases in conducting compounds, twice the area moved the lowest segregation energy by 0.03 eV on average (3% of the mean size, and at most 0.05 eV), and the change in the work of separation by 0.02 eV on average (2% of the mean size, and at most 0.03 eV). Harder searches on other potentials found a form over 0.05 eV lower, in the bulk or at the boundary, in 1 of 20 random cases, and on the faces in 1 of 20. The wider cells were of NiAl, RuAl and TiN, the searches were in those, ZrN and TaN, and neither had a silicide or an antisite. In MoSi2 and WSi2 a defect's energy can converge slowly with the cell's size. So a weak binding's sign may differ at a lower coverage. ", "lab_check": "Too few measurements could be compared to pass or fail our segregation energies in conducting compounds. Against the only one, a loosely measured free energy in NiAl, r²SCAN bound the guest too strongly, by 438% of the measured size.", "clean_boundary": {"method": "r²SCAN", "crystal": "C11b", "disorientation_deg": 78.4, "energy_J_m2": 0.788, "excess_volume_A": -0.0, "work_of_separation_J_m2": 4.03, "roomiest_hole_radius_A": 1.75, "roomiest_hole_radius_in_the_bulk_A": 1.73, "repeat_in_coincidence_cells": 1, "found_by": "A search of 3,470 trials on interatomic potentials, ranked by the learned PET-MAD, varied the grains' slide, the boundary's number of atoms and its repeat, at the crystal's composition. r²SCAN relaxed the lowest candidates, and this is the lowest of those that ended soundly, or the simplest that ties with it."}, "in_the_perfect_crystal": [{"form": "in place of Si", "r²SCAN": {"site_without_the_guest": {"neighbours": "9 Si at a mean 2.88 Å and 5 Mo at a mean 2.60 Å", "Voronoi_volume_A3": 13.4}, "guest_to_neighbours_A": {"Si": [2.51, 2.51, 2.51, 2.51, 2.53], "Mo": [2.65, 2.7, 2.7, 2.7, 2.7]}, "guest_Voronoi_volume_A3": 13.1, "largest_move_of_the_host_A": 0.1, "guest_Bader_charge_e": -0.18}}], "at_the_boundary": [{"form": "in place of Si, on the plane", "such_places_per_nm2": 5.04, "r²SCAN": {"site_without_the_guest": {"neighbours": "6 Si at a mean 2.82 Å and 6 Mo at a mean 2.60 Å", "Voronoi_volume_A3": 13.4}, "guest_to_neighbours_A": {"Si": [2.56, 2.56, 2.57, 2.57, 3.12, 3.12], "Mo": [2.63, 2.63, 2.63, 2.63, 2.71, 2.71]}, "guest_Voronoi_volume_A3": 13.4, "largest_move_of_the_host_A": 0.1, "guest_Bader_charge_e": -0.16, "segregation_energy_eV": -1.12}}, {"form": "in place of Si, on the plane", "such_places_per_nm2": 5.04, "r²SCAN": {"site_without_the_guest": {"neighbours": "4 Mo at a mean 2.61 Å and 10 Si at a mean 2.85 Å", "Voronoi_volume_A3": 13.5}, "guest_to_neighbours_A": {"Si": [2.53, 2.54, 2.54, 2.54, 2.69, 2.7, 3.13, 3.13], "Mo": [2.65, 2.65, 2.66, 2.66]}, "guest_Voronoi_volume_A3": 13.3, "largest_move_of_the_host_A": 0.11, "guest_Bader_charge_e": -0.14, "segregation_energy_eV": -0.74}}, {"form": "in place of Si, 2.0 Å from the plane", "such_places_per_nm2": 10.09, "r²SCAN": {"site_without_the_guest": {"neighbours": "8 Si at a mean 2.83 Å and 5 Mo at a mean 2.61 Å", "Voronoi_volume_A3": 13.3}, "guest_to_neighbours_A": {"Si": [2.44, 2.44, 2.54, 2.54, 2.56], "Mo": [2.65, 2.69, 2.69, 2.74, 2.74]}, "guest_Voronoi_volume_A3": 13.1, "largest_move_of_the_host_A": 0.14, "guest_Bader_charge_e": -0.17, "segregation_energy_eV": -0.41}}, {"form": "in place of Si, 2.0 Å from the plane", "such_places_per_nm2": 10.09, "r²SCAN": {"site_without_the_guest": {"neighbours": "9 Si at a mean 2.87 Å and 5 Mo at a mean 2.61 Å", "Voronoi_volume_A3": 13.3}, "guest_to_neighbours_A": {"Si": [2.48, 2.5, 2.5, 2.51, 2.51], "Mo": [2.67, 2.7, 2.7, 2.7, 2.7]}, "guest_Voronoi_volume_A3": 13.1, "largest_move_of_the_host_A": 0.15, "guest_Bader_charge_e": -0.17, "segregation_energy_eV": -0.24}}], "lowest_form": {"segregation_energy_eV": {"r²SCAN": -1.12, "PBEsol": -1.07, "RPBE": -0.99}, "agreement": "The methods agree on the sign. In r²SCAN, PBEsol and RPBE the boundary binds the guest. They span 0.13 eV, or 12% of the largest."}, "cohesion": {"method": "The cell is parted at the weakest cut that was found for the clean boundary (others may be as weak) by 13 Å of vacuum, with a dipole correction, and relaxed. The change in the work of separation is the guest's energy on the faces less that in its lowest form at the boundary (Rice and Wang's measure), so a positive one strengthens it and a negative one embrittles it. This is ideal brittle parting, with no plasticity, and it matters only as far as the guest gathers there. r²SCAN relaxed 3 of the potential's forms on the faces.", "lab_check": "Too few measurements could be compared to pass or fail our changes to cohesion in conducting compounds. r²SCAN had the right sign for 0 of 2 guests that mechanical tests find to strengthen NiAl's boundaries, or for 2 of 2 with the guest left where the cut finds it. No other compound was checked.", "with_the_guest_in_its_lowest_form_on_or_just_under_either_face": {"form": "in place of Si, in the outermost plane of a face that ends in Mo and Si", "r²SCAN": {"site_without_the_guest": {"neighbours": "5 Si at a mean 2.89 Å and 4 Mo at a mean 2.61 Å"}, "guest_off_that_site_A": 0.33, "guest_to_neighbours_A": {"Si": [2.49, 2.49, 2.77, 3.04], "Mo": [2.72, 2.72, 2.8, 2.8]}, "largest_move_of_the_host_A": 0.08, "guest_Bader_charge_e": -0.07, "change_in_work_function_eV": -0.06, "segregation_energy_eV": -0.22}, "change_in_work_of_separation_eV_per_guest": {"r²SCAN": 0.9, "PBEsol": 0.92, "RPBE": 0.76}, "at_this_coverage": {"r²SCAN": {"J_m2": 0.15, "percent_of_the_clean_work": 3.6}}, "agreement": "The methods agree on the sign. In r²SCAN, PBEsol and RPBE it raises the work of separation of the boundary. They span 0.16 eV, or 17% of the largest."}, "with_the_guest_left_where_that_cut_finds_it": "the same form"}, "structure": {"about": "The lowest form at the boundary, relaxed in r²SCAN, in Å, from the guest outwards. The boundary is normal to z.", "cell": [[8.004, 6.192, 0.0], [-8.004, 6.192, 0.0], [0.0, 0.0, 24.246]], "atoms": "Cu 0.00 0.00 0.00; Si 0.00 -1.65 1.96; Si 0.00 -1.65 -1.96; Si 1.56 2.05 0.00; Si -1.56 2.04 0.00; Mo 1.63 0.37 2.03; Mo -1.63 0.37 -2.03; Mo 1.63 0.37 -2.03; Mo -1.63 0.37 2.03; Mo 1.63 -2.16 0.00; Mo -1.63 -2.16 0.00; Si 0.00 2.40 -2.00; Si 0.00 2.40 2.00; Si 3.20 -0.12 0.00; Si -3.20 -0.12 0.00; Si 0.00 0.77 -4.02; Si 0.00 0.77 4.02; Mo 0.00 4.09 0.00; Si 0.00 -4.13 0.00; Si 3.20 -1.70 2.02; Si -3.20 -1.70 -2.02; Si 3.20 -1.70 -2.02; Si -3.20 -1.70 2.02; Si 3.20 2.41 2.01; Si -3.20 2.41 -2.01; Si 3.21 2.41 -2.01; Si -3.21 2.41 2.01; Si 1.60 -1.30 4.04; Si -1.60 -1.30 -4.04; Si 1.60 -1.30 -4.04; Si -1.60 -1.30 4.04; Si 1.59 -3.77 2.01; Si -1.59 -3.77 -2.01; Si 1.60 -3.77 -2.01; Si -1.60 -3.77 2.01; Si -1.60 4.49 -2.02; Si 1.60 4.49 2.02; Si 1.60 4.49 -2.02; Si -1.60 4.49 2.02; Mo -1.60 2.83 -4.04; Mo 1.60 2.83 4.04; Mo 1.60 2.83 -4.04; Mo -1.60 2.83 4.04; Si 3.20 0.78 4.02; Si -3.20 0.78 -4.02; Si 3.21 0.78 -4.02; Si -3.21 0.78 4.02; Mo 4.80 0.36 2.02; Mo -4.80 0.36 -2.02; Si 4.81 2.06 0.00; Si -4.81 2.06 0.00; Mo 4.81 0.36 -2.02; Mo -4.81 0.36 2.02; Mo 0.00 -3.35 -4.03; Mo 0.00 -3.35 4.03; Mo 4.81 -2.12 0.00; Mo -4.81 -2.12 0.00; Mo 0.00 -0.88 -6.06; Mo 0.00 -0.88 6.06; Mo 3.20 -3.36 4.04; Mo -3.20 -3.36 -4.04; Mo 3.20 -3.36 -4.04; Mo -3.21 -3.36 4.04; Mo 0.00 -5.84 -2.02; Mo 0.00 -5.84 2.02; Si 0.00 4.88 4.05; Si 0.00 4.88 -4.05; Si 1.60 1.17 6.07; Si -1.60 1.17 -6.07; Si 1.60 1.17 -6.07; Si -1.60 1.17 6.07; Si 6.40 -0.11 0.00; Si -6.40 -0.11 0.00; Si 4.80 -1.31 4.05; Si -4.80 -1.31 -4.05; Si 4.81 -1.31 -4.05; Si -4.81 -1.31 4.05; Si 0.00 3.25 -6.04; Si 0.00 3.25 6.04; Si 1.60 -2.94 6.04; Si -1.60 -2.94 -6.04; Si 1.60 -2.94 -6.04; Si -1.60 -2.94 6.04; Mo 3.20 -0.88 6.06; Mo -3.20 -0.88 -6.06; Mo 3.21 -0.88 -6.06; Mo -3.21 -0.88 6.06; Si 3.20 3.25 6.04; Si -3.20 3.25 -6.04; Si 3.20 3.25 -6.04; Si -3.21 3.25 6.04; Si 6.40 0.78 4.02; Si -6.40 0.78 -4.02; Si 6.41 0.78 -4.02; Si -6.41 0.78 4.02; Si 4.80 1.17 6.07; Si -4.80 1.17 -6.07; Si 4.81 1.17 -6.07; Si -4.81 1.17 6.07; Si 0.00 -5.02 -6.07; Si 0.00 -5.02 6.07; Si -1.60 -0.46 -8.06; Si 1.60 -0.46 8.06; Si 1.60 -0.46 -8.06; Si -1.60 -0.46 8.06; Mo 0.00 1.60 -8.08; Mo 0.00 1.60 8.08; Si 0.00 -2.54 -8.09; Si 0.00 -2.54 8.09; Mo 3.20 1.60 8.08; Mo -3.20 1.60 -8.08; Mo 3.20 1.60 -8.08; Mo -3.21 1.60 8.08; Mo 6.40 -0.88 6.06; Mo -6.40 -0.88 -6.06; Mo 6.41 -0.88 -6.06; Mo -6.41 -0.88 6.06; Si 1.60 3.65 8.09; Si -1.60 3.65 -8.09; Si 1.60 3.65 -8.09; Si -1.60 3.65 8.09; Si 3.20 -2.54 8.09; Si -3.20 -2.54 -8.09; Si 3.20 -2.54 -8.09; Si -3.21 -2.54 8.09; Si 4.80 -0.46 8.07; Si -4.80 -0.46 -8.07; Si 4.81 -0.46 -8.06; Si -4.81 -0.46 8.07; Mo 1.60 -4.59 8.08; Mo -1.60 -4.59 -8.08; Mo 1.60 -4.59 -8.08; Mo -1.60 -4.59 8.08; Si 0.00 5.73 -8.07; Si 0.00 5.73 8.07; Si 0.00 -0.06 -10.10; Si 0.00 -0.07 10.10; Si 1.60 2.01 10.10; Si -1.60 2.01 -10.10; Si 1.60 2.01 -10.10; Si -1.61 2.01 10.10; Mo 1.59 -2.12 10.10; Mo -1.60 -2.12 -10.10; Mo 1.61 -2.12 -10.10; Mo -1.61 -2.12 10.10; Si 3.20 -0.07 10.10; Si -3.20 -0.07 -10.10; Si 3.20 -0.07 -10.10; Si -3.21 -0.07 10.10; Mo 0.01 4.07 -10.10; Mo -0.01 4.07 10.10; Si 0.00 -4.18 -10.10; Si 0.00 -4.18 10.10; Si 4.80 2.01 10.10; Si -4.80 2.01 -10.10; Si 4.81 2.01 -10.10; Si -4.81 2.01 10.10; Mo 4.80 -2.12 10.10; Mo -4.80 -2.12 -10.10; Mo 4.81 -2.12 -10.10; Mo -4.81 -2.12 10.10; Si 6.40 -0.07 10.10; Si -6.40 -0.07 -10.10; Si 6.41 -0.07 -10.10; Si -6.41 -0.07 10.10; Mo 1.60 0.36 -12.12; Mo -1.60 0.36 -12.12; Si 0.00 -1.65 -12.12; Si 0.00 2.38 -12.12; Si 3.20 -1.65 -12.12; Si -3.20 -1.65 -12.12; Si 3.20 2.38 -12.12; Si -3.20 2.38 -12.12; Si 1.60 -3.81 -12.12; Si -1.60 -3.81 -12.12; Mo 4.80 0.36 -12.12; Si 1.60 4.54 -12.12; Mo -4.80 0.36 -12.12; Si -1.60 4.54 -12.12; Mo 0.00 -5.83 -12.12"}, "run_times": ["relaxations with the learned potential PET-MAD, which propose the guest's sites, 3 runs (81 to 180 atoms): 48 to 148 s each on 16 vCPUs (AMD EPYC).", "r²SCAN relaxation, 14 runs (81 to 180 atoms): 49 to 1,429 s each on 8 vCPUs (AMD EPYC, AMD EPYC 9755, Intel Xeon).", "r²SCAN single point, with a search for lower electronic states, in the DFT code, 4 runs (81 atoms): 231 to 803 s each on 8 vCPUs (AMD EPYC, Intel Xeon).", "PBEsol stresses of the perfect crystal, for its lattice, in the DFT code (3 atoms): 20 s on 16 vCPUs (AMD EPYC).", "PBEsol single point, with a search for lower electronic states, in the DFT code, 4 runs (81 atoms): 127 to 170 s each on 8 vCPUs (AMD EPYC).", "RPBE stresses of the perfect crystal, for its lattice, in the DFT code (3 atoms): 19 s on 16 vCPUs (AMD EPYC).", "RPBE single point, with a search for lower electronic states, in the DFT code, 4 runs (81 atoms): 97 to 159 s each on 8 vCPUs (AMD EPYC).", "r²SCAN single point, with a search for lower electronic states, in the DFT code, 2 runs (180 atoms): 28 to 52 s each on one H200.", "r²SCAN single point, with a search for lower electronic states, in the DFT code, 6 runs (180 atoms): 706 to 3,990 s each on 16 vCPUs (AMD EPYC, Intel Xeon).", "PBEsol single point, with a search for lower electronic states, in the DFT code, 4 runs (180 atoms): 259 to 904 s each on 16 vCPUs (AMD EPYC, Intel Xeon).", "RPBE single point, with a search for lower electronic states, in the DFT code, 4 runs (180 atoms): 198 to 969 s each on 16 vCPUs (AMD EPYC, AMD EPYC 9755, Intel Xeon).", "rev-vdW-DF2 stresses of the perfect crystal, for its lattice, in the DFT code (3 atoms): 36 s on 16 vCPUs (Intel Xeon).", "rev-vdW-DF2 single point, with a search for lower electronic states, in the DFT code, 2 runs (81 atoms): 126 to 232 s each on 8 vCPUs (AMD EPYC, Intel Xeon).", "r²SCAN relaxation (432 atoms): 21 s on one H100.", "r²SCAN single point, with a search for lower electronic states, in the DFT code, 2 runs (432 atoms): 52 to 69 s each on one H100.", "PBEsol single point, with a search for lower electronic states, in the DFT code, 2 runs (432 atoms): 22 to 31 s each on one H100.", "RPBE single point, with a search for lower electronic states, in the DFT code, 2 runs (432 atoms): 24 to 33 s each on one H100.", "rev-vdW-DF2 single point, with a search for lower electronic states, in the DFT code, 2 runs (432 atoms): 23 to 35 s each on one H100."]}